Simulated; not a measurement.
{"material": "Ag(001) on Zr-ended ZrB₂(0001) (aluminium diboride structure)", "family": "metal films on borides", "design": {"metal": "Ag(001)", "substrate": "ZrB2(0001):Zr"}, "interface": "Ag(001) on Zr-ended ZrB₂(0001) (aluminium diboride structure)", "metal_structure": "fcc", "model": "A clean film on a clean face, at 0 K. It is strained to a common cell with at least six of its atoms to a layer, and never to a smaller one or a multiple of that, even where the two lattices match, so it usually meets the face at many different sites. The work of adhesion is the work to part them, or twice the metal's surface energy if that is less. The contact angle follows from it by the Young–Dupré equation.", "method": "r²SCAN+rVV10 with PAW at 450 eV, in the DFT code. The learned potential PET-MAD searched for the face's reconstruction and the film's placing, and DFT relaxed the lowest that it found, with the ceramic's lower half held and the film's outer layers rigid. There is no dipole correction. Each material's crystal and surface energy, and an insulator's band edges, were calculated once beforehand, and aren't among this design's timed runs.", "check_against_measurements": {"summary": "The work of adhesion was compared with published wetting, mostly read at second hand (Samsonov 1973, Passerone 2006 and 2007, and others). Nearly all is of liquid drops, whose works were divided by 0.78, the median ratio of the liquids' measured tensions to the calculated surface energies. On 18 pairs, changes were 1.21 J/m² off, against 1.36 for predicting none. All 18 were calculated to wet fully, though 13 were measured at over 90°, perhaps on oxidised faces. Each value is then twice the metal's surface energy, whatever the substrate. With one disputed pair, Cu on TiB₂, the method is no better than predicting no change. The height is unchecked. Those pairs are all on TiB₂, ZrB₂ and HfB₂, so the other borides are unchecked, as are films of Sb, Bi and compounds.", "properties": {"work of adhesion": {"bar": "missed, with an error in a change of 1.21 J/m² where at most 0.45 was allowed, and 55% of signs right where 80% were needed", "least_change_taken_as_resolved": "1.3 J/m²"}}}, "caution": "Some of these results are doubtful; see the notes after them.", "work_of_adhesion_J_per_m2": 2.59, "work_to_part_J_per_m2": 3.23, "work_to_part_before_sides_relax_J_per_m2": 3.26, "work_to_part_by_PET_MAD_J_per_m2": 2.85, "given_back_as_sides_relax_J_per_m2": {"film": 0.01, "ceramic": 0.01}, "contact_angle_degrees": 0, "metal_surface_energy_J_per_m2": 1.29, "ceramic_surface_energy_mean_of_both_faces_J_per_m2": 4.35, "first_layer_above_highest_ceramic_atom_angstrom": 2.45, "first_layer_to_nearest_ceramic_atom": {"Ag–B": {"least_angstrom": 4.19, "mean_angstrom": 4.22, "film_atoms": 10, "film_atoms_near_the_least": 10, "near_means_within_angstrom": 0.35}, "Ag–Zr": {"least_angstrom": 2.86, "mean_angstrom": 2.89, "film_atoms": 10, "film_atoms_near_the_least": 10, "near_means_within_angstrom": 0.35}}, "in_the_top_angstrom_of_a_cell_of_the_bare_face": "1 Zr", "area_angstrom2": 78.0, "film_principal_strains": [-0.0119, -0.0492], "angle_as_laid_between_film_shortest_in_plane_bond_and_face_shortest_repeat_degrees": 0.0, "k_mesh": [5, 2, 1], "structure_relaxed_by_PET_MAD": {"cell_angstrom": [[-0.0, 5.48, 0.0], [-14.238, -2.74, 0.0], [0.0, 0.0, 28.628]], "elements": ["B", "B", "B", "B", "B", "B", "B", "B", "B", "B", "B", "B", "B", "B", "B", "B", "B", "B", "Zr", "Zr", "Zr", "Zr", "Zr", "Zr", "Zr", "Zr", "Zr", "B", "B", "B", "B", "B", "B", "B", "B", "B", "B", "B", "B", "B", "B", "B", "B", "B", "B", "Zr", "Zr", "Zr", "Zr", "Zr", "Zr", "Zr", "Zr", "Zr", "B", "B", "B", "B", "B", "B", "B", "B", "B", "B", "B", "B", "B", "B", "B", "B", "B", "B", "Zr", "Zr", "Zr", "Zr", "Zr", "Zr", "Zr", "Zr", "Zr", "Ag", "Ag", "Ag", "Ag", "Ag", "Ag", "Ag", "Ag", "Ag", "Ag", "Ag", "Ag", "Ag", "Ag", "Ag", "Ag", "Ag", "Ag", "Ag", "Ag", "Ag", "Ag", "Ag", "Ag", "Ag", "Ag", "Ag", "Ag", "Ag", "Ag", "Ag", "Ag", "Ag", "Ag", "Ag", "Ag", "Ag", "Ag", "Ag", "Ag"], "positions_angstrom": [[-12.654, 1.827, 5.5], [-9.491, 1.827, 5.5], [-11.073, -0.913, 5.5], [-6.327, 1.827, 5.5], [-7.909, -0.913, 5.5], [-3.163, 1.827, 5.5], [-4.745, 4.567, 5.5], [-14.236, -0.913, 5.5], [-1.581, 4.567, 5.5], [-11.074, 0.914, 5.5], [-7.91, 0.914, 5.5], [-9.492, -1.826, 5.5], [-4.747, 0.914, 5.5], [-6.328, 3.654, 5.5], [-1.583, 0.914, 5.5], [-3.165, 3.654, 5.5], [-12.656, -1.826, 5.5], [-0.001, 3.654, 5.5], [-12.656, 0.0, 7.142], [-9.492, 0.0, 7.142], [-11.074, 2.74, 7.142], [-6.328, 0.0, 7.142], [-7.91, 2.74, 7.142], [-3.164, 0.0, 7.142], [-4.746, 2.74, 7.142], [-14.238, -2.74, 7.142], [-1.582, 2.74, 7.142], [-12.656, 1.827, 8.954], [-9.492, 1.827, 8.954], [-11.074, -0.913, 8.954], [-6.328, 1.827, 8.954], [-7.91, -0.913, 8.954], [-3.164, 1.827, 8.954], [-4.746, -0.913, 8.954], [-0.0, 1.827, 8.954], [-1.582, 4.567, 8.954], [-11.074, 0.913, 8.954], [-7.91, 0.913, 8.954], [-9.492, 3.653, 8.954], [-4.746, 0.913, 8.954], [-6.328, 3.653, 8.954], [-1.582, 0.913, 8.954], [-3.164, 3.653, 8.954], [-12.656, -1.827, 8.954], [0.0, 3.653, 8.954], [-12.654, 0.002, 10.74], [-9.492, 0.002, 10.744], [-11.073, 2.742, 10.74], [-6.331, 0.002, 10.739], [-7.911, 2.742, 10.74], [-3.166, 0.002, 10.734], [-4.747, 2.742, 10.735], [0.001, 0.002, 10.735], [-1.58, 2.742, 10.734], [-12.661, 1.828, 12.514], [-9.492, 1.828, 12.524], [-11.073, -0.912, 12.521], [-6.322, 1.828, 12.513], [-7.911, -0.912, 12.52], [-3.158, 1.828, 12.504], [-4.75, 4.569, 12.508], [-14.235, -0.912, 12.509], [-1.588, 4.568, 12.505], [-11.072, 0.916, 12.521], [-7.911, 0.916, 12.52], [-9.491, -1.824, 12.523], [-4.749, 0.916, 12.508], [-6.322, 3.656, 12.513], [-1.587, 0.916, 12.504], [-3.158, 3.656, 12.504], [-12.66, -1.824, 12.514], [0.004, 3.656, 12.509], [-12.644, 0.002, 14.242], [-9.491, 0.002, 14.257], [-11.093, 2.743, 14.214], [-6.338, 0.002, 14.237], [-7.882, 2.743, 14.212], [-3.189, 0.002, 14.214], [-4.707, 2.743, 14.206], [-0.034, 0.003, 14.204], [-1.555, 2.743, 14.219], [-5.276, 4.124, 16.729], [-8.117, 4.134, 16.754], [-10.934, 4.135, 16.757], [-13.765, 4.126, 16.731], [-16.64, 4.118, 16.724], [-5.278, 6.849, 16.728], [-8.117, 6.838, 16.752], [-10.932, 1.357, 16.756], [-13.762, 1.368, 16.73], [-16.636, 1.377, 16.724], [-3.833, 2.75, 18.916], [-6.678, 2.749, 18.921], [-9.522, 2.748, 18.925], [-12.366, 2.749, 18.922], [-15.212, 2.75, 18.916], [-3.824, 5.49, 18.922], [-6.673, 5.489, 18.941], [-9.523, 5.488, 18.958], [-12.374, 5.489, 18.946], [-15.222, 5.49, 18.923], [-5.252, 4.118, 21.09], [-8.1, 4.118, 21.09], [-10.948, 4.118, 21.09], [-13.795, 4.118, 21.09], [-16.643, 4.118, 21.09], [-5.252, 6.858, 21.09], [-8.1, 6.858, 21.09], [-10.948, 1.378, 21.09], [-13.795, 1.378, 21.09], [-16.643, 1.378, 21.09], [-3.829, 2.748, 23.128], [-6.676, 2.748, 23.128], [-9.524, 2.748, 23.128], [-12.371, 2.748, 23.128], [-15.219, 2.748, 23.128], [-3.829, 5.488, 23.128], [-6.676, 5.488, 23.128], [-9.524, 5.488, 23.128], [-12.371, 5.488, 23.128], [-15.219, 5.488, 23.128]]}, "structure_relaxed_by_DFT": {"cell_angstrom": [[-0.0, 5.48, 0.0], [-14.238, -2.74, 0.0], [0.0, 0.0, 28.628]], "elements": ["B", "B", "B", "B", "B", "B", "B", "B", "B", "B", "B", "B", "B", "B", "B", "B", "B", "B", "Zr", "Zr", "Zr", "Zr", "Zr", "Zr", "Zr", "Zr", "Zr", "B", "B", "B", "B", "B", "B", "B", "B", "B", "B", "B", "B", "B", "B", "B", "B", "B", "B", "Zr", "Zr", "Zr", "Zr", "Zr", "Zr", "Zr", "Zr", "Zr", "B", "B", "B", "B", "B", "B", "B", "B", "B", "B", "B", "B", "B", "B", "B", "B", "B", "B", "Zr", "Zr", "Zr", "Zr", "Zr", "Zr", "Zr", "Zr", "Zr", "Ag", "Ag", "Ag", "Ag", "Ag", "Ag", "Ag", "Ag", "Ag", "Ag", "Ag", "Ag", "Ag", "Ag", "Ag", "Ag", "Ag", "Ag", "Ag", "Ag", "Ag", "Ag", "Ag", "Ag", "Ag", "Ag", "Ag", "Ag", "Ag", "Ag", "Ag", "Ag", "Ag", "Ag", "Ag", "Ag", "Ag", "Ag", "Ag", "Ag"], "positions_angstrom": [[-12.654, 1.827, 5.5], [-9.491, 1.827, 5.5], [-11.073, -0.913, 5.5], [-6.327, 1.827, 5.5], [-7.909, -0.913, 5.5], [-3.163, 1.827, 5.5], [-4.745, 4.567, 5.5], [-14.236, -0.913, 5.5], [-1.581, 4.567, 5.5], [-11.074, 0.914, 5.5], [-7.91, 0.914, 5.5], [-9.492, -1.826, 5.5], [-4.747, 0.914, 5.5], [-6.328, 3.654, 5.5], [-1.583, 0.914, 5.5], [-3.165, 3.654, 5.5], [-12.656, -1.826, 5.5], [-0.001, 3.654, 5.5], [-12.656, 0.0, 7.142], [-9.492, 0.0, 7.142], [-11.074, 2.74, 7.142], [-6.328, 0.0, 7.142], [-7.91, 2.74, 7.142], [-3.164, 0.0, 7.142], [-4.746, 2.74, 7.142], [-14.238, -2.74, 7.142], [-1.582, 2.74, 7.142], [-12.656, 1.827, 8.954], [-9.492, 1.827, 8.954], [-11.074, -0.913, 8.954], [-6.328, 1.827, 8.954], [-7.91, -0.913, 8.954], [-3.164, 1.827, 8.954], [-4.746, -0.913, 8.954], [0.0, 1.827, 8.954], [-1.582, 4.567, 8.954], [-11.074, 0.913, 8.954], [-7.91, 0.913, 8.954], [-9.492, 3.653, 8.954], [-4.746, 0.913, 8.954], [-6.328, 3.653, 8.954], [-1.582, 0.913, 8.954], [-3.164, 3.653, 8.954], [-12.656, -1.827, 8.954], [0.0, 3.653, 8.954], [-12.655, -0.0, 10.733], [-9.492, -0.0, 10.732], [-11.074, 2.74, 10.736], [-6.329, -0.0, 10.733], [-7.909, 2.74, 10.736], [-3.166, -0.0, 10.734], [-4.744, 2.74, 10.735], [-0.002, -0.0, 10.735], [-1.58, 2.74, 10.734], [-12.659, 1.824, 12.504], [-9.491, 1.824, 12.505], [-11.072, -0.911, 12.506], [-6.324, 1.825, 12.504], [-7.911, -0.911, 12.506], [-3.158, 1.826, 12.505], [-4.75, 4.567, 12.506], [-14.233, -0.912, 12.506], [-1.586, 4.566, 12.506], [-11.072, 0.91, 12.506], [-7.912, 0.911, 12.506], [-9.491, -1.824, 12.505], [-4.75, 0.912, 12.506], [-6.324, 3.655, 12.504], [-1.587, 0.914, 12.505], [-3.159, 3.654, 12.506], [-12.659, -1.825, 12.504], [0.004, 3.652, 12.507], [-12.632, -0.001, 14.231], [-9.495, -0.0, 14.233], [-11.083, 2.74, 14.174], [-6.355, 0.0, 14.227], [-7.894, 2.74, 14.177], [-3.201, 0.001, 14.208], [-4.713, 2.739, 14.192], [-0.029, 0.001, 14.189], [-1.545, 2.739, 14.213], [-5.243, 4.124, 16.685], [-8.084, 4.136, 16.676], [-10.936, 4.127, 16.673], [-13.792, 4.121, 16.684], [-16.648, 4.114, 16.685], [-5.264, 6.846, 16.684], [-8.116, 6.841, 16.677], [-10.966, 1.351, 16.675], [-13.807, 1.358, 16.687], [-16.643, 1.372, 16.688], [-3.817, 2.743, 18.839], [-6.67, 2.747, 18.825], [-9.524, 2.746, 18.815], [-12.378, 2.743, 18.822], [-15.232, 2.743, 18.837], [-3.844, 5.485, 18.849], [-6.688, 5.488, 18.854], [-9.526, 5.486, 18.851], [-12.364, 5.481, 18.854], [-15.206, 5.481, 18.852], [-5.252, 4.118, 20.975], [-8.1, 4.118, 20.975], [-10.948, 4.118, 20.975], [-13.795, 4.118, 20.975], [-16.643, 4.118, 20.975], [-5.252, 6.858, 20.975], [-8.1, 6.858, 20.975], [-10.948, 1.378, 20.975], [-13.795, 1.378, 20.975], [-16.643, 1.378, 20.975], [-3.829, 2.748, 23.013], [-6.676, 2.748, 23.013], [-9.524, 2.748, 23.013], [-12.371, 2.748, 23.013], [-15.219, 2.748, 23.013], [-3.829, 5.488, 23.013], [-6.676, 5.488, 23.013], [-9.524, 5.488, 23.013], [-12.371, 5.488, 23.013], [-15.219, 5.488, 23.013]]}, "work_of_adhesion_is_capped": "The calculated work to part is larger than the metal's own work of cohesion, so the work of adhesion is the latter. The work to part is the interface's, and a margin of under about 0.1 J/m² doesn't settle which would break first.", "notes_on_the_results": {"known_limit": "The work to part is the strained film's, while the metal's surface energy is the unstrained one. The contact angle, the cap on the work of adhesion and any interface energy therefore mix the two, and may be biased where the strain changes the film's area by over 5%, as it does in this cell. The size of that bias wasn't calculated. "}, "run_times": ["search of a film's placings with PET-MAD (121 atoms): 74 s on 16 vCPUs (AMD EPYC).", "r²SCAN+rVV10 relaxation of a slab, 5 runs (40 to 121 atoms): 28 to 191 s each on 16 vCPUs (AMD EPYC, Intel Xeon)."]}